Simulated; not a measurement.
{"formula": "Zn4Si2O7(OH)2·H2O", "space_group": "Imm2", "property": "relaxed structure and ground state", "method": {"name": "rev-vdW-DF2", "program": "VASP 6.6.1", "in_general": "The crystal is relaxed with density functional theory in VASP, a plane-wave PAW code, using rev-vdW-DF2, a nonlocal van der Waals functional, with spin. DFT starts from a learned potential's guess (PET-MAD or PET-OMat) where that lies near the starting structure, and from the starting structure too where the guess goes far. A few collinear magnetic orders are tried wherever a moment survives, and the relaxation keeps the starting symmetry unless such an order lowers it. All this is at 0 K, for perfectly ordered crystals, without zero-point energy, spin–orbit coupling or a Hubbard U. VASP gives the energies, forces and stresses, and our own optimiser moves the atoms and the cell, with the stress corrected for the finite cutoff."}, "notes": ["Its formula, as written here, counts as 2 formula units."], "structure": {"cell": {"a": 8.467, "b": 10.785, "c": 5.118}, "sites": [["Zn", "8e", 0.2035, 0.1617, 0], ["H", "4c", 0.379, 0, 0.1758], ["H", "4c", 0.4106, 0, 0.6489], ["Si", "4d", 0, 0.1463, 0.5071], ["O", "2a", 0, 0, 0.5967], ["O", "2b", 0, 0.5, 0.0265], ["O", "4c", 0.3066, 0, 0.0264], ["O", "4d", 0, 0.1647, 0.1904], ["O", "8e", 0.1607, 0.2057, 0.6344]], "relaxed_in": "rev-vdW-DF2", "starting_structure": "a measured one from the Crystallography Open Database", "before_relaxation": {"space_group": "Imm2", "cell": {"a": 8.367, "b": 10.73, "c": 5.115}, "sites": [["Zn", "8e", 0.2047, 0.1613, 0], ["H", "4c", 0.374, 0, 0.1904], ["H", "4c", 0.4256, 0, 0.6432], ["Si", "4d", 0, 0.1465, 0.5076], ["O", "2a", 0, 0, 0.5912], ["O", "2b", 0, 0.5, 0.0195], ["O", "4c", 0.305, 0, 0.041], ["O", "4d", 0, 0.1669, 0.1938], ["O", "8e", 0.1602, 0.2055, 0.6362]]}}, "values": {"volume_Å3_per_atom": 11.69, "density_g_per_cm3": 3.42, "formation_energy_eV_per_atom": -1.794, "band_gap_eV": 3.18, "least_direct_gap_eV": 3.35, "magnetic_order": "none"}, "measured": ["Measured at an unlisted temperature: a = 8.367 Å, b = 10.730 Å and c = 5.115 Å (Zeitschrift für Kristallographie, 1977; COD 9008269). The relaxed volume is 1.8% larger. In the measured cell, the relaxed fractional coordinates put every atom but H within 0.07 Å of its measured place, and every H within 0.14 Å. A measured place of H is often rough, above all where it was found with X-rays, which hardly see H and put it too near the atom that it is bonded to."], "notes_on_the_results": {"notes": ["Relaxed Zn₄Si₂O₇(OH)₂·H₂O (its formula unit is taken as Zn₂H₂SiO₅): space group Imm2, 20 atoms in the primitive cell, 11.69 Å³ per atom, 3.42 g/cm³", "Neighbours: Zn has 4 O (3 at 1.96 and 1 at 1.98 Å) [ZnO₄ tetrahedron, angles 105 to 112°]. H1 and H2 have 1 O at 0.98 Å, and face 1 O at 2.07 to 2.12 Å (O–H···O 154 to 171°). Si has 4 O (1 at 1.63 and 3 at 1.64 Å) [SiO₄ tetrahedron, angles 105 to 113°]. O1 has 2 Si at 1.64 Å (148° apart). O2 has 2 H at 0.98 Å (101° apart). O3 has 1 H at 0.98 Å and 2 Zn at 1.96 Å (Zn–O–Zn 126°). O4 and O5 have 1 Si at 1.63 to 1.64 Å and 2 Zn at 1.96 to 1.98 Å. The shortest Zn–Si distance is 3.06 Å, Si–Si 3.16 Å and Zn–Zn 3.29 Å.", "Formation energy: −1.794 eV per atom, from hcp Zn (space group P6_3/mmc), H₂ molecules, Si (space group Fd-3m) and O₂ molecules.", "Magnetism: no moments survive from a start with parallel spins.", "Band gap (rev-vdW-DF2): 3.18 eV, indirect, from a point near k = (0, 0.83, 0.42) to Γ. The least direct gap is 3.35 eV, at Γ. Here k is in the reciprocal axes of the conventional cell."]}, "run_times": {"this_calculation": ["VASP, rev-vdW-DF2 single point (20 atoms, 24 k-points, spin-polarised, light settings): 84 s on 32 vCPUs (AMD EPYC).", "The learned potential PET-OMat, finite-difference Hessian to precondition DFT's relaxation, 2 runs (20 atoms): 12 to 14 s each on 4 vCPUs (AMD EPYC).", "VASP, rev-vdW-DF2 relaxation, 2 runs (20 atoms): 2.5 min (24 k-points, 5 steps) and 3.7 min (96 k-points, 3 steps) on 32 vCPUs (AMD EPYC).", "VASP, rev-vdW-DF2 single point with band energies (20 atoms, 45 k-points, bands at 69 k-points): 1.8 min on 32 vCPUs (AMD EPYC).", "Together these used 5.0 vCPU-hours."]}}